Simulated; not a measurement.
{"formula": "YSn2Ge", "space_group": "P4/mmm", "property": "orbital make-up of the electronic states", "method": {"name": "r²SCAN, with Löwdin's projections of the states", "program": "our DFT code", "known_error": "In our tests on 61 crystals, our DFT code and VASP agreed within 0.05 eV on a centre and 1 point on a share nine times in ten, but another choice of orbitals often changes a share by 10 to 60% of itself, and typically moves a centre by 0.1 eV, or by 0.3 for an early metal's d and 0.7 for a metal's p."}, "notes": ["Our DFT code projects the states on free atoms' orbitals, made orthogonal by Löwdin's method, and our own script averages over energy, so counts and shares are approximate.", "A shell's centre is the mean energy of the middle 80% of its filled states, over all its element's atoms, and its marks are the means around their 10% and 90% points. Its count includes its share of the bonds, so a formally empty shell has one too.", "Energies are from the Fermi level, and states are counted down to −17 eV. A shell may have gaps between its marks, so its centre is a mean and needn't be a level. Weight in a distant band can pull a mark far out, and the centre too.", "Densities of states are of both spins, and are converged to about 5%, except beside narrow peaks and in dips. Those at the Fermi level are averaged over about 0.1 eV, so beside a steep edge they take in its tail.", "The rest of the states lies in shells that aren't named, such as most elements' outer s, or in no orbital, as between the atoms. Most metals' empty p shells aren't projected on, so their neighbours' counts and shares take in part of that weight.", "The d shell of Y is wide enough to take in part of the neighbours' states, so its weight in the filled states and at the Fermi level can be too high.", "These states are calculated without spin–orbit coupling, which would split Sn 5p.", "The remaining notes are on the crystal's structure and ground state.", "r²SCAN puts grey tin, the reference for Sn, about 0.1 eV per atom too far below white tin, the metal (against the real difference in Mehl et al., arXiv:2010.07168). So a metal's formation energy can be about 0.1 eV too high for each Sn atom, as our fit to measured intermetallics also finds, with a wide scatter. That changes its energy above the hull only where elemental Sn is a competing phase."], "structure": {"cell": {"a": 4.447, "c": 4.837}, "sites": [["Y", "1a", 0, 0, 0], ["Sn", "2e", 0, 0.5, 0.5], ["Ge", "1c", 0.5, 0.5, 0]], "relaxed_in": "r²SCAN", "starting_structure": "a calculated one from the Alexandria database"}, "values": {"filled_shells": {"Y 4d": {"electrons_per_atom": 2.2, "centre_eV": -3.13, "lower_mark_eV": -8.1, "upper_mark_eV": -0.6}, "Sn 5s": {"electrons_per_atom": 1.5, "centre_eV": -7.26, "lower_mark_eV": -10.4, "upper_mark_eV": -2.0}, "Sn 5p": {"electrons_per_atom": 2.5, "centre_eV": -3.48, "lower_mark_eV": -8.6, "upper_mark_eV": -0.9}, "Ge 4s": {"electrons_per_atom": 1.6, "centre_eV": -8.08, "lower_mark_eV": -10.5, "upper_mark_eV": -2.9}, "Ge 4p": {"electrons_per_atom": 2.6, "centre_eV": -2.93, "lower_mark_eV": -7.0, "upper_mark_eV": -0.5}}, "states_at_the_fermi_level_per_eV_per_atom": 0.49, "mean_states_per_eV_per_atom_in_ranges_from_the_fermi_level": {"−1.5 to 0 eV": 0.41, "−0.3 to 0 eV": 0.48, "0 to 0.3 eV": 0.52, "0 to 1.5 eV": 0.53}, "shares_at_the_fermi_level_percent": {"Sn 5p": 35, "Ge 4p": 24, "Y 4d": 23, "Sn 5s": 10, "Ge 4s": 4, "the rest": 5}, "states_at_the_fermi_level_per_eV_per_atom_of_its_element": {"Y 4d": 0.45, "Sn 5s": 0.096, "Sn 5p": 0.34, "Ge 4s": 0.071, "Ge 4p": 0.47}}, "ground_state": {"method": "r²SCAN", "program": "our DFT code", "energy_above_hull_meV_per_atom": 150, "magnetic_order": "none"}, "notes_on_the_results": {"notes": ["Within 1.5 eV of the Fermi level the density of states, per eV and atom and averaged over about 0.1 eV, is highest (0.68) at the upper end of that range. Within 1.5 eV of the Fermi level it is lowest (0.32) at −0.65 eV."]}, "run_times": {"this_property": ["Our DFT code, r²SCAN single point with density of states (4 atoms, 8×8×8 k-mesh, 3,150-point k-mesh for the density of states): 23 s on 4 vCPUs (AMD EPYC)."]}}